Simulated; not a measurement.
{"formula": "Y2ON", "space_group": "C2/c", "property": "band gap", "method": {"name": "HSE06, without phonons or spin–orbit coupling", "program": "dft", "known_error": "In our tests HSE06 closed several narrow gaps, of up to 0.3 eV, and an optical one of 0.75 eV. A zero can also be false where the real crystal has a lower symmetry."}, "notes": ["The calculation keeps the crystal's symmetry, so it could miss a gap that needs orbitals or charges to order, or atoms to pair."], "structure": {"cell": {"a": 6.845, "b": 13.691, "c": 5.931, "beta": 125.22}, "sites": [["Y", "8f", 0.2404, 0.0625, 0.2422], ["Y", "8f", 0.2458, 0.1875, 0.7417], ["O", "4e", 0, 0.4366, 0.25], ["O", "4e", 0, 0.6883, 0.25], ["N", "4e", 0, 0.1873, 0.25], ["N", "4e", 0, 0.9378, 0.25]], "relaxed_in": "r²SCAN", "starting_structure": "a calculated one from the Alexandria database"}, "values": {"band_gap_eV": 0.0}, "ground_state": {"method": "r²SCAN", "program": "dft", "energy_above_hull_meV_per_atom": 30, "band_gap_eV": 0.0, "magnetic_order": "none"}, "run_times": {"this_property": ["HSE06 single point with band energies (16 atoms, 75 k-points, bands at 9 k-points): 34 s on 16 vCPUs (AMD EPYC)."]}}